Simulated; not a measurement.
{"formula": "LaGaOS2", "space_group": "Pbcm", "property": "point defect", "of": {"defect": "Ga vacancy"}, "method": {"name": "HSE06 supercell at one k-point, with the atoms held where r²SCAN left them after a search in PBEsol, and corrected for its size", "program": "VASP 6.6.1, with our DFT code for the band gap and the permittivities, and pydefect 0.10.1 for the correction"}, "notes": ["Charges from +1 to −3 were calculated, in a supercell of 80 atoms whose images lie 11.6 Å apart. There, at one mean-value k-point, away from Γ, VASP relaxed 29 defect structures with PBEsol, and then, with r²SCAN, the best at each charge that the defect held. A relaxation stops, often at its first step in the second functional, once it is predicted to gain under 4 meV more in the first or 8 meV in the second, and that gain is counted. One that runs out of steps may have up to 50 meV left. The size correction (after Kumagai and Oba) uses a static permittivity of 16 to 33 by axis.", "At a charge of −1 or above, the vacancy's holes can bond the anions around it in many ways. So further starting structures brought those anions together, or moved one towards the empty site. The most promising new structures, if any, were also relaxed in r²SCAN, and count where it finds them clearly lower. A still lower one isn't ruled out. Much of the conduction-band bottom lies on La, whose 4f levels r²SCAN misplaces, so the defect's levels are less sure than usual.", "Only the nearest neighbours are listed, so longer bonds may be left out.", "The remaining notes are on the crystal's structure and ground state.", "A real form can lie above another if it is made at high pressure or temperature. DFT can also misrank two forms, as r²SCAN puts rutile above anatase, and hcp Co above bcc.", "The gap in r²SCAN is typically 20 to 30% too narrow, by our tests."], "caution": "Some of these results are doubtful; see the notes after them.", "structure": {"cell": {"a": 5.791, "b": 11.51, "c": 5.574}, "sites": [["La", "4d", 0.1501, 0.1075, 0.25], ["Ga", "4d", 0.4815, 0.8351, 0.25], ["O", "4c", 0.3758, 0.25, 0], ["S", "4d", 0.0999, 0.8452, 0.25], ["S", "4d", 0.3427, 0.5096, 0.25]], "relaxed_in": "r²SCAN", "starting_structure": "a calculated one from the Materials Project"}, "values": {"host_band_gap_eV": 3.04, "stable_charges": [1, -1, -3], "transition_levels": [{"charges": "+1/-1", "above_valence_band_eV": 0.7, "below_conduction_band_eV": 2.34}, {"charges": "-1/-3", "above_valence_band_eV": 1.45, "below_conduction_band_eV": 1.59}]}, "ground_state": {"method": "r²SCAN", "program": "our DFT code", "energy_above_hull_meV_per_atom": 13, "magnetic_order": "none"}, "notes_on_the_results": {"notes": ["VASP then ran HSE06 on five of the defect's structures and on the perfect cell, with the atoms held. Those are the states that were stable in r²SCAN or might become so, and the hybrid hasn't tested any other charge. The valence-band top is the perfect cell's highest level, moved by r²SCAN's step from its k-point to the true top, and the gap of 3.0 eV is HSE06's by our DFT code.", "As the Fermi level rises through the gap, the defect's charge goes from +1 to −1, then −3. (+1/−1) lies 0.70 eV above the valence-band top and 2.34 eV below the conduction-band bottom. It takes more than one electron at once (negative U), and there the charge 0 lies 0.59 eV higher. (−1/−3) lies 1.45 eV above the valence-band top and 1.59 eV below the conduction-band bottom. It takes more than one electron at once (negative U), and there the charge −2 lies 0.34 eV higher.", "Counting from the valence-band top, the study from r²SCAN's energies, in the same gap, has (+1/−1) at 0.67 eV; (−1/−3) at 1.35 eV.", "At a charge of −3, its 2 nearest O (at first 1.89 Å away) move about 0.15 Å outwards, and its 2 nearest S (at first 2.21 to 2.25 Å away) move about 0.15 Å outwards. At a charge of −1, its 2 nearest O (at first 1.89 Å away) move about 0.15 Å outwards, and its 2 nearest S (at first 2.21 to 2.25 Å away) move about 0.2 Å outwards, and two S have formed a bond of 2.08 Å. At a charge of +1, one S atom nearby moves 1.5 Å, and then has 3 S at 2.08 to 2.51 Å.", "HSE06 often makes so wide a gap too narrow, by a few tenths of an eV or, in the widest, by over 2 eV, so levels may lie further from one edge or both than is given, and one just inside the true gap may be missed.", "The remaining notes are on the crystal's structure and ground state.", "The crystal lies 13 meV per atom above another structure of this formula, one built by analogy with a form of LaGaOSe₂, in space group Pca2_1."], "on_the_method": {"known_error": "This sort of defect wasn't checked systematically, but donors' levels deeper than 0.1 eV were 0.3 eV from measured ones on average, and anion vacancies' 0.5 eV."}}, "run_times": {"this_property": ["Our DFT code, r²SCAN single point (20 atoms, 24 k-points): 19 s on 4 vCPUs (Intel Xeon).", "Our DFT code, HSE06 single point with band energies (20 atoms, 24 k-points, bands at 3 k-points): 2.1 min on 16 vCPUs (AMD EPYC).", "Our DFT code, r²SCAN single point with band energies (20 atoms, 64 k-points, bands at 4 k-points): 35 s on 4 vCPUs (Intel Xeon).", "Our DFT code, r²SCAN DFPT Γ-point phonons, permittivity and Born charges with their ground state (20 atoms, 48 k-points, further k-points of its own for the field's response): 75 s on 16 vCPUs (AMD EPYC).", "pydefect, finite-size charge corrections, 35 runs: 2 to 4 s each on 4 vCPUs, summing to 87 s.", "Its runs, timed or not, include those on the perfect crystal, and the semilocal search for the defect's structures."]}}